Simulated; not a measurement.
{"material": "amorphous Zr₆₅Cu₃₅", "family": "amorphous metals", "design": {"base": "Cu", "second": "Zr", "second_percent": 65, "third": null, "third_percent": 0, "fourth": null, "fourth_percent": 0}, "nominal_atomic_percent": {"Cu": 35.0, "Zr": 65.0}, "method": "One cell of this glass, which learned potentials quenched from the melt and DFT then relaxed. One cell's values scatter about the glass's. So fast a quench leaves more disorder than a real glass has, and the composition may really crystallise or unmix. VASP then calculated the cells in r²SCAN at one k-point, without spin. A cell counts as relaxed if no force is over 0.15 eV/Å. For the moduli, our DFT code relaxed the atoms of this cell further, to a tolerance of 0.01 eV/Å, in r²SCAN at one k-point, at VASP's volume and with spin treated as in VASP. No atom moved by more than 0.14 Å. Our DFT code then relaxed the atoms again under each of six strains, at ±1%. A cell gives no moduli if an atom then moves by over 0.15 Å. One k-point is coarse for a metal, so a finer mesh could move the moduli either way. The moduli are Voigt's averages, an upper bound. Neighbours are counted within the mean of their solid-angle shells, and their means are over the atoms. The mean bond length averages each kind of bond's median. The formation energy is from the elements' crystals and molecules, whose runs had their own cutoff and k-meshes, with no correction.", "check_against_measurements": {"summary": "Against measurements on amorphous metals, this method's mean error, and its root-mean-square error in a change, were: density 3% high and 9% (31 cases); Young's modulus 9% low and 17% (58 cases, and 2 with no value). Over amorphous materials of all sorts, they were 1% high and 2% for 50 bond lengths, and 1% high and 13% for 53 coordination numbers. No formation energy or thermal conductivity was compared. Magnetisations were compared almost only for alloys rich in Fe, Co and Ni. The spins start parallel, so a dilute alloy can keep a moment here and really be no ferromagnet, as Co₄₅Y₅₅ did, with 0.12 T. Moduli for which DFT relaxed the atoms under strain, as here, weren't compared with measurements. In those that were, a learned potential proposed how the atoms shift, which relaxes them less fully, and so gives stiffer values. So this record's method is probably further below measured moduli, on average, than that comparison shows.", "properties": {"density": {"bar": "missed, with an error in a change of 9%, against a bar of 5.5% and 80% for predicting no change", "least_change_taken_as_resolved": "10%"}, "Young's modulus": {"bar": "unchecked", "least_change_taken_as_resolved": "22%"}}}, "atoms_in_the_cell": {"Cu": 36, "Zr": 66}, "density_g_per_cm3": 7.067, "youngs_modulus_gpa": 60.4, "mean_coordination": 12.255, "mean_bond_length_angstrom": 3.016, "formation_energy_ev_per_atom": 0.002, "bulk_modulus_gpa": 106.139, "shear_modulus_gpa": 21.492, "failures": [], "structure_from_the_learned_potential": {"cubic_cell_side_angstrom": 12.511, "positions_angstrom": {"Cu": [[8.467, 4.068, 4.3], [11.164, 3.734, 3.51], [9.063, 0.502, 5.606], [9.643, 9.629, 1.544], [11.277, 0.881, 3.963], [2.757, 6.583, 6.604], [3.012, 8.685, 12.219], [9.493, 8.204, 3.772], [7.026, 5.252, 0.416], [12.46, 10.925, 4.512], [0.295, 10.133, 7.26], [3.011, 11.13, 11.738], [6.141, 1.301, 1.765], [2.064, 5.992, 4.316], [11.673, 7.588, 10.448], [3.746, 10.759, 9.29], [9.559, 11.722, 7.68], [8.126, 10.577, 5.921], [10.959, 0.328, 9.45], [1.815, 11.689, 6.068], [5.216, 6.358, 2.083], [7.216, 12.465, 7.277], [0.375, 11.217, 11.784], [3.045, 4.771, 0.706], [3.344, 4.783, 10.707], [4.435, 2.862, 7.116], [11.682, 9.09, 3.015], [5.901, 11.705, 9.162], [5.19, 6.963, 7.145], [9.954, 7.187, 1.509], [12.299, 5.126, 10.176], [3.83, 4.696, 3.128], [3.685, 2.428, 1.711], [2.689, 3.924, 5.399], [0.372, 2.487, 4.958], [0.044, 1.078, 11.1]], "Zr": [[3.741, 10.608, 4.38], [9.652, 11.122, 3.759], [11.895, 11.576, 1.871], [6.903, 7.21, 9.704], [1.086, 8.503, 4.794], [5.254, 0.131, 11.594], [0.281, 7.413, 8.026], [10.328, 12.306, 12.17], [11.593, 2.094, 1.353], [1.605, 6.65, 11.27], [4.86, 6.62, 11.977], [9.698, 6.226, 11.485], [11.774, 0.076, 6.582], [10.553, 9.253, 6.207], [1.933, 0.784, 0.405], [2.04, 1.76, 6.827], [2.153, 7.032, 1.913], [1.533, 9.452, 10.152], [5.01, 3.206, 11.96], [6.911, 2.325, 5.762], [1.276, 12.139, 9.058], [12.388, 2.515, 8.586], [4.352, 7.635, 4.489], [5.164, 4.794, 8.859], [4.815, 9.182, 1.676], [3.243, 1.808, 9.73], [7.58, 7.733, 6.304], [1.439, 3.686, 2.748], [11.1, 10.149, 9.406], [7.788, 4.717, 7.223], [1.283, 3.396, 11.682], [10.324, 2.903, 5.855], [0.269, 4.978, 6.062], [5.64, 9.657, 11.165], [6.268, 1.935, 9.286], [10.474, 4.705, 8.441], [8.263, 12.195, 10.393], [2.145, 4.666, 8.356], [12.131, 5.31, 0.601], [4.227, 1.87, 4.313], [4.259, 12.173, 1.915], [6.904, 9.446, 3.712], [8.758, 1.547, 2.897], [11.777, 6.327, 3.294], [7.459, 11.335, 1.109], [7.701, 4.353, 10.484], [10.502, 2.995, 11.143], [7.888, 9.885, 8.588], [7.497, 6.383, 3.546], [9.32, 4.436, 1.641], [10.072, 6.146, 5.661], [6.286, 3.738, 2.52], [2.745, 9.354, 7.08], [8.933, 9.343, 11.365], [5.177, 4.894, 5.437], [12.024, 8.644, 0.324], [3.794, 7.628, 9.233], [4.431, 12.504, 7.035], [9.659, 7.476, 8.494], [1.891, 10.223, 1.775], [6.511, 12.238, 4.321], [1.583, 0.416, 3.545], [9.124, 1.925, 8.355], [5.515, 9.751, 6.856], [7.437, 7.945, 0.83], [7.927, 2.005, 12.461]]}}, "structure_relaxed_by_dft": {"cubic_cell_side_angstrom": 12.498, "positions_angstrom": {"Cu": [[8.534, 3.994, 4.31], [11.094, 3.705, 3.562], [9.018, 0.601, 5.585], [9.648, 9.641, 1.592], [11.26, 0.874, 3.995], [2.728, 6.547, 6.598], [3.131, 8.715, 12.105], [9.356, 8.201, 3.75], [6.988, 5.138, 0.494], [12.418, 10.909, 4.489], [0.333, 10.034, 7.236], [2.908, 11.1, 11.674], [6.023, 1.295, 1.558], [2.083, 5.987, 4.336], [11.665, 7.552, 10.5], [3.779, 10.691, 9.33], [9.463, 11.89, 7.706], [8.09, 10.69, 5.93], [10.889, 0.414, 9.497], [1.808, 11.581, 6.044], [5.184, 6.25, 2.049], [7.187, 0.066, 7.219], [0.216, 11.149, 11.753], [3.19, 4.78, 0.719], [3.409, 4.78, 10.688], [4.28, 2.78, 7.119], [11.593, 8.998, 3.102], [5.939, 11.632, 9.067], [5.133, 6.98, 7.136], [10.064, 7.204, 1.598], [12.415, 5.087, 10.186], [3.816, 4.639, 3.138], [3.6, 2.356, 1.673], [2.546, 3.838, 5.355], [0.355, 2.49, 4.876], [12.498, 1.117, 11.107]], "Zr": [[3.792, 10.572, 4.392], [9.527, 11.202, 3.736], [11.816, 11.518, 1.927], [6.917, 7.229, 9.538], [1.176, 8.514, 4.759], [5.066, 0.078, 11.39], [0.403, 7.349, 8.049], [10.241, 12.443, 12.276], [11.664, 2.16, 1.365], [1.708, 6.673, 11.34], [5.017, 6.626, 11.907], [9.546, 6.284, 11.518], [11.693, 12.494, 6.591], [10.551, 9.283, 6.099], [1.844, 0.719, 0.389], [1.921, 1.593, 6.775], [2.167, 7.015, 1.899], [1.444, 9.403, 10.091], [5.031, 3.149, 12.005], [6.779, 2.388, 5.823], [1.28, 12.083, 9.084], [12.417, 2.497, 8.651], [4.433, 7.626, 4.408], [5.208, 4.741, 8.764], [4.832, 9.067, 1.637], [3.157, 1.854, 9.678], [7.57, 7.746, 6.257], [1.46, 3.67, 2.689], [11.115, 10.301, 9.35], [7.813, 4.77, 7.084], [1.337, 3.415, 11.769], [10.333, 2.887, 5.949], [0.211, 4.92, 6.136], [5.86, 9.674, 11.179], [6.226, 1.923, 9.32], [10.432, 4.736, 8.607], [8.202, 12.163, 10.399], [2.217, 4.584, 8.313], [12.117, 5.377, 0.572], [4.166, 1.908, 4.285], [4.273, 12.017, 1.811], [6.848, 9.521, 3.77], [8.854, 1.577, 2.77], [11.923, 6.221, 3.356], [7.448, 11.334, 1.065], [7.662, 4.427, 10.415], [10.465, 3.074, 11.179], [8.078, 9.845, 8.558], [7.43, 6.301, 3.64], [9.299, 4.533, 1.7], [10.064, 6.141, 5.588], [6.28, 3.605, 2.638], [2.837, 9.315, 7.063], [9.124, 9.4, 11.406], [5.002, 4.853, 5.484], [12.079, 8.648, 0.346], [3.75, 7.587, 9.28], [4.482, 0.004, 6.986], [9.777, 7.504, 8.425], [1.901, 10.228, 1.757], [6.505, 12.389, 4.154], [1.615, 0.377, 3.517], [9.03, 2.044, 8.456], [5.579, 9.746, 6.947], [7.492, 7.96, 0.973], [7.915, 2.112, 12.414]]}}, "run_times": ["tight r²SCAN relaxation in our DFT code, 5 runs (97 to 102 atoms): 60 to 200 s each on 16 vCPUs (AMD EPYC, Intel Xeon).", "r²SCAN relaxations in our DFT code at a strain of each sign, 21 runs (97 to 102 atoms): 78 to 286 s each on 16 vCPUs (AMD EPYC, Intel Xeon)."]}